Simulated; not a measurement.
{"material": "amorphous SiO₂/largely crystalline HfO₂ with an oxide layer of 50% B and 50% Sc, at 10.9×10¹⁴ cations/cm²", "family": "thinner and thicker dipole layers between amorphous silica and largely crystalline hafnia", "design": {"dopant": "Sc", "codopant": "B", "share": 50, "cations": 12}, "added_cations_1e14_per_cm2": {"B": 5.44, "Sc": 5.44}, "method": "Learned potentials made this structure. NEP89 quenched the two films, and PET-MAD relaxed them, and then, with every mass set to 25 u, melted the middle of the stack at 5000 K, held it at 3200 K for 4.5 ps, cooled it to 1400 K in 9 ps and then to 100 K, and relaxed it. r²SCAN at 500 eV (PAW, Γ point, dipole correction) then relaxed it for up to 12 steps, towards 0.12 eV/Å. Atoms tagged 0 stayed where the potentials put them, and those tagged 2 moved as one body. The undoped stacks' and crystalline oxides' values were calculated beforehand in the DFT code, with the same PAW files. A threshold shift is the vacuum step of a blank, which is the same stack with a layer of HfO₂, less this stack's. The blank's layer has as many cations as this one. What HSE06 adds to the blank is taken from a blank with eight. No cell was tested for whether bonds still join the silica to the hafnia.", "check_against_measurements": "At this dose the method failed its check. With La, Al and Y, mean shifts from the blank were 0.37 V off, where predicting no shift gives 0.29, though the three came out in the measured order. From the stack with no layer, which wasn't the check's zero, they were 0.20 V off. The measured values were interpolated or scaled from other doses, and the other elements and quantities are unchecked at this one. No measured shift was compared for B. Measured with Sc alone, in other stacks: −0.05 V for a whole film of its oxide, with fixed charge taken out (Adachi et al., ECS Transactions 11(4), 157, 2007).", "limits": "There is no silicon channel, gate metal or fixed charge, and the layer was put at the interface by hand. The potentials have no explicit long-range electrostatics. PET-MAD's energies favour large dipoles more than r²SCAN's do, so it probably exaggerates differences between layers. The slab's free faces can set its gap. The melt's height is fixed by an assumed volume for each oxide, which the added thickness mostly repeats.", "note": "This is one small glass. Its step scatters from glass to glass by 0.6 to 1.2 V, depending on the layer, so only the mean of many is a prediction. A state's shares are as the DFT code divides it among the atoms, and another division would give other shares.", "zero_of_the_shifts": "The blank only adds HfO₂ to HfO₂, which should shift nothing, yet its vacuum step lies 0.41 ± 0.05 V from that of the stack with no layer, for an unknown cause. So the zero of these shifts is unsure by about that much, and those from the blank were mostly more negative than the measured ones. This layer's mean shift is negative from the blank and positive from the stack with no layer, so the calculation doesn't show which way it moves a threshold.", "threshold_shift_of_all_cells_V": {"mean": -0.246, "standard_error": 0.081, "cells": 127, "mean_from_the_stack_with_no_layer": 0.161}, "r2SCAN": {"vacuum_step_hafnia_less_silica_eV": -1.364, "slab_gap_eV": 4.255, "highest_filled_state_shares": {"O": 0.95, "Si": 0.0, "Hf": 0.05, "Sc": 0.0, "B": 0.0}, "lowest_empty_state_shares": {"O": 0.23, "Si": 0.01, "Hf": 0.09, "Sc": 0.66, "B": 0.0}, "threshold_shift_V": 0.011, "largest_force_left_eV_per_angstrom": 0.052, "dopants": {"B": {"effective_coordination_number": 2.96, "oxygen_bond_angstrom": 1.371, "share_of_its_oxygens_on_Si": 0.22, "share_of_its_oxygens_on_Hf": 0.5}, "Sc": {"effective_coordination_number": 4.61, "oxygen_bond_angstrom": 2.082, "share_of_its_oxygens_on_Si": 0.35, "share_of_its_oxygens_on_Hf": 0.43}}, "Si_O_Si_bridges": 42, "oxygens_on_one_Si": 12, "O_O_bonds": 0}, "structure_from_the_learned_potentials": {"cell_angstrom": [10.5, 10.5, 30.0], "elements": "O O O O Si Si O Si Si Si Si O O Si O O O O Si O O O Si O O O Si Si O Si Si Si Si O O O O Si O O O Si O Si O O O O Si O O O O O O Si Si O Si O O O O O Si O O O O Si O O Hf O O O O O O O O O O O O O O Hf O Hf O Hf O O Hf O O O O O Hf Hf O Hf O O O O O Hf O Hf Hf Hf O Hf O Hf O Hf O O O O O O Hf Hf Hf O Hf O O O Hf Hf Hf O O O O Hf Hf O O O Sc O Sc B O O O O O B B O O O B B Sc O Sc O Sc O Sc O O B O O", "tags": "111001101011111101001001001001000101011101111011100000110100111010100101112111121122211222112212121121212222222112221212121211122212112121121112111111111111111111111111111111", "positions_angstrom": [[1.957, 3.68, 11.026], [0.781, 9.849, 12.07], [0.785, 3.528, 13.281], [1.158, 9.436, 7.432], [10.282, 9.322, 8.239], [7.591, 4.76, 11.503], [3.076, 0.097, 10.822], [3.871, 9.848, 6.747], [2.283, 3.823, 12.621], [7.702, 5.45, 6.698], [4.201, 0.102, 9.642], [3.359, 8.685, 12.534], [0.807, 6.098, 10.945], [1.877, 5.996, 14.224], [6.107, 8.47, 12.1], [0.064, 1.417, 14.048], [6.388, 6.367, 6.499], [8.371, 9.765, 11.189], [8.786, 3.986, 9.091], [4.925, 8.612, 6.577], [10.318, 4.298, 9.44], [4.45, 1.598, 9.068], [5.206, 7.167, 7.26], [9.777, 7.885, 12.208], [5.641, 7.363, 8.825], [8.546, 9.056, 5.659], [4.685, 7.712, 12.434], [4.771, 2.083, 7.555], [7.656, 3.997, 5.964], [1.227, 4.766, 10.066], [1.164, 9.407, 5.821], [3.706, 4.853, 8.155], [9.131, 0.048, 6.062], [4.835, 4.916, 9.326], [3.899, 6.18, 7.219], [7.952, 3.607, 10.419], [9.299, 10.493, 7.691], [1.411, 0.716, 14.646], [6.719, 0.412, 12.751], [4.367, 6.819, 11.107], [9.624, 7.906, 7.778], [9.927, 9.26, 11.308], [3.484, 2.991, 13.232], [7.473, 3.615, 14.193], [5.687, 10.189, 10.266], [0.422, 7.996, 5.413], [2.551, 0.456, 13.492], [8.992, 5.384, 11.972], [5.413, 6.27, 10.015], [3.931, 3.467, 7.323], [6.352, 2.299, 7.423], [4.395, 0.877, 6.512], [0.125, 0.099, 5.355], [2.744, 9.601, 5.562], [10.496, 7.925, 16.721], [2.441, 9.983, 12.185], [9.46, 7.758, 6.143], [0.239, 6.133, 13.71], [7.792, 2.586, 6.769], [8.871, 6.288, 5.922], [6.775, 5.935, 10.793], [9.012, 3.157, 13.953], [6.855, 4.182, 12.797], [8.246, 1.367, 5.78], [6.72, 9.869, 11.539], [8.867, 2.793, 7.98], [2.532, 5.436, 12.854], [2.251, 5.004, 8.854], [7.91, 5.144, 8.304], [10.254, 6.318, 12.15], [3.472, 9.816, 8.335], [10.493, 9.236, 9.81], [4.476, 0.818, 20.506], [0.093, 9.625, 20.734], [1.353, 9.589, 24.642], [4.088, 4.134, 18.882], [7.501, 2.482, 17.289], [0.711, 1.707, 19.847], [5.328, 2.61, 20.501], [6.595, 6.09, 24.645], [2.983, 9.671, 21.049], [3.946, 8.955, 15.972], [1.667, 7.838, 22.825], [9.41, 9.594, 24.592], [9.407, 6.098, 24.6], [8.557, 0.396, 18.739], [2.848, 1.08, 19.16], [5.448, 0.841, 24.213], [4.198, 4.348, 22.632], [8.04, 6.094, 23.123], [1.024, 10.28, 17.75], [4.125, 7.91, 20.462], [4.197, 0.841, 22.627], [6.923, 4.343, 22.829], [3.326, 4.882, 17.104], [6.922, 0.842, 22.829], [3.385, 6.078, 20.994], [4.153, 6.101, 24.59], [6.75, 4.326, 19.388], [0.901, 9.804, 15.244], [5.452, 4.342, 24.217], [6.972, 9.594, 19.182], [6.922, 7.843, 22.831], [4.89, 4.675, 20.536], [1.671, 0.841, 22.825], [9.45, 0.842, 22.639], [9.409, 2.592, 24.594], [6.596, 9.593, 24.645], [1.668, 4.345, 22.819], [2.785, 9.59, 23.109], [4.154, 9.593, 24.582], [9.431, 0.81, 20.544], [0.4, 6.029, 17.801], [0.205, 0.84, 24.22], [9.449, 4.345, 22.64], [5.447, 7.842, 24.217], [9.765, 1.673, 16.919], [0.206, 4.341, 24.22], [9.962, 5.715, 19.53], [0.203, 7.839, 24.223], [5.185, 6.204, 17.051], [1.352, 6.087, 24.643], [8.11, 9.611, 20.952], [1.352, 2.594, 24.636], [6.17, 9.047, 15.14], [2.761, 2.421, 21.022], [5.812, 2.782, 18.282], [2.788, 6.092, 23.112], [8.038, 9.592, 23.121], [4.155, 2.593, 24.581], [8.58, 4.373, 20.201], [6.596, 2.592, 24.641], [8.742, 9.795, 15.443], [6.175, 8.183, 17.929], [8.04, 2.592, 23.119], [9.518, 7.738, 20.373], [2.787, 2.594, 23.107], [5.494, 9.462, 20.572], [8.374, 2.501, 21.019], [9.45, 7.839, 22.639], [8.109, 6.234, 21.029], [1.662, 9.516, 19.479], [9.609, 9.833, 17.206], [4.197, 7.841, 22.629], [8.309, 7.013, 15.144], [5.069, 0.507, 15.4], [2.185, 8.476, 16.548], [2.304, 6.583, 17.392], [6.15, 7.062, 15.303], [8.549, 5.739, 15.617], [7.485, 4.865, 15.274], [5.746, 0.773, 18.769], [2.44, 4.934, 15.296], [4.975, 6.876, 13.783], [6.498, 2.433, 14.644], [8.828, 2.486, 17.611], [4.982, 9.646, 15.53], [5.366, 6.585, 19.464], [9.329, 3.293, 18.589], [9.579, 5.38, 16.399], [2.056, 1.811, 20.075], [10.3, 2.722, 13.756], [1.12, 2.117, 17.526], [1.499, 4.11, 17.73], [7.076, 0.397, 14.647], [2.144, 1.676, 15.757], [4.273, 2.261, 14.884], [1.858, 7.503, 14.772], [10.147, 8.125, 14.763], [4.606, 3.228, 16.626], [8.691, 8.435, 18.652], [5.583, 6.98, 18.131], [3.266, 8.54, 18.784], [0.761, 7.714, 19.269]]}, "structure_after_r2SCAN": {"cell_angstrom": [10.5, 10.5, 30.0], "elements": "O O O O Si Si O Si Si Si Si O O Si O O O O Si O O O Si O O O Si Si O Si Si Si Si O O O O Si O O O Si O Si O O O O Si O O O O O O Si Si O Si O O O O O Si O O O O Si O O Hf O O O O O O O O O O O O O O Hf O Hf O Hf O O Hf O O O O O Hf Hf O Hf O O O O O Hf O Hf Hf Hf O Hf O Hf O Hf O O O O O O Hf Hf Hf O Hf O O O Hf Hf Hf O O O O Hf Hf O O O Sc O Sc B O O O O O B B O O O B B Sc O Sc O Sc O Sc O O B O O", "tags": "111001101011111101001001001001000101011101111011100000110100111010100101112111121122211222112212121121212222222112221212121211122212112121121112111111111111111111111111111111", "positions_angstrom": [[1.932, 3.793, 11.09], [0.686, 9.867, 12.077], [0.68, 3.677, 13.309], [1.158, 9.436, 7.432], [10.282, 9.322, 8.239], [7.555, 4.773, 11.483], [2.987, 0.137, 10.8], [3.871, 9.848, 6.747], [2.189, 3.976, 12.688], [7.702, 5.45, 6.698], [4.145, 0.116, 9.646], [3.268, 8.744, 12.531], [0.754, 6.166, 10.918], [1.682, 6.137, 14.272], [6.034, 8.532, 12.166], [-0.04, 1.536, 13.995], [6.388, 6.367, 6.499], [8.284, 9.862, 11.205], [8.786, 3.986, 9.091], [4.925, 8.612, 6.577], [10.313, 4.301, 9.453], [4.45, 1.598, 9.068], [5.206, 7.167, 7.26], [9.619, 7.917, 12.088], [5.641, 7.363, 8.825], [8.546, 9.056, 5.659], [4.596, 7.773, 12.432], [4.771, 2.083, 7.555], [7.656, 3.997, 5.964], [1.21, 4.823, 10.069], [1.164, 9.407, 5.821], [3.706, 4.853, 8.155], [9.131, 0.048, 6.062], [4.817, 4.933, 9.341], [3.899, 6.18, 7.219], [7.92, 3.616, 10.404], [9.299, 10.493, 7.691], [1.295, 0.819, 14.605], [6.591, 0.508, 12.742], [4.326, 6.879, 11.094], [9.624, 7.906, 7.778], [9.829, 9.32, 11.288], [3.383, 3.149, 13.319], [7.379, 3.732, 14.216], [5.604, 10.179, 10.286], [0.422, 7.996, 5.413], [2.435, 0.545, 13.454], [8.966, 5.375, 11.94], [5.382, 6.296, 10.025], [3.931, 3.467, 7.323], [6.352, 2.299, 7.423], [4.395, 0.877, 6.512], [0.125, 0.099, 5.355], [2.744, 9.601, 5.562], [10.253, 8.152, 16.807], [2.345, 10.038, 12.172], [9.46, 7.758, 6.143], [0.092, 6.284, 13.687], [7.792, 2.586, 6.769], [8.871, 6.288, 5.922], [6.743, 5.968, 10.803], [8.926, 3.295, 14.023], [6.802, 4.216, 12.776], [8.246, 1.367, 5.78], [6.634, 9.925, 11.563], [8.867, 2.793, 7.98], [2.412, 5.595, 12.929], [2.251, 5.004, 8.854], [7.91, 5.144, 8.304], [10.167, 6.388, 12.101], [3.472, 9.816, 8.335], [10.434, 9.294, 9.811], [4.128, 1.128, 20.533], [-0.295, 9.918, 20.762], [0.973, 9.907, 24.666], [3.794, 4.399, 18.937], [7.238, 2.82, 17.39], [0.38, 1.897, 19.886], [4.989, 2.906, 20.575], [6.216, 6.408, 24.669], [2.612, 10.001, 21.063], [3.7, 9.165, 15.982], [1.288, 8.156, 22.849], [9.031, 9.912, 24.616], [9.027, 6.416, 24.623], [8.219, 0.66, 18.743], [2.529, 1.446, 19.135], [5.068, 1.159, 24.237], [3.818, 4.666, 22.656], [7.66, 6.412, 23.147], [0.701, 10.555, 17.737], [3.734, 8.213, 20.458], [3.818, 1.159, 22.651], [6.543, 4.661, 22.853], [3.054, 5.09, 17.154], [6.542, 1.16, 22.853], [3.022, 6.387, 21.019], [3.774, 6.419, 24.614], [6.424, 4.643, 19.483], [0.751, 9.934, 15.219], [5.072, 4.66, 24.24], [6.617, 9.882, 19.22], [6.542, 8.161, 22.855], [4.556, 4.978, 20.584], [1.291, 1.159, 22.849], [9.07, 1.16, 22.663], [9.03, 2.91, 24.618], [6.216, 9.91, 24.669], [1.288, 4.663, 22.843], [2.406, 9.908, 23.133], [3.775, 9.911, 24.606], [9.05, 1.114, 20.56], [0.15, 6.254, 17.891], [-0.175, 1.158, 24.244], [9.069, 4.663, 22.664], [5.067, 8.16, 24.241], [9.508, 2.013, 17.009], [-0.174, 4.659, 24.244], [9.674, 6.025, 19.617], [-0.177, 8.157, 24.247], [4.942, 6.445, 17.071], [0.972, 6.405, 24.667], [7.722, 9.955, 20.984], [0.972, 2.912, 24.66], [5.926, 9.17, 15.11], [2.386, 2.736, 21.042], [5.548, 3.082, 18.362], [2.408, 6.41, 23.136], [7.658, 9.91, 23.145], [3.775, 2.911, 24.605], [8.265, 4.686, 20.279], [6.216, 2.91, 24.664], [8.515, 10.013, 15.504], [5.842, 8.472, 17.969], [7.66, 2.91, 23.143], [9.196, 8.024, 20.409], [2.407, 2.912, 23.131], [5.114, 9.745, 20.585], [8.006, 2.802, 21.053], [9.07, 8.157, 22.663], [7.756, 6.556, 21.057], [1.279, 9.871, 19.521], [9.293, 10.042, 17.281], [3.817, 8.159, 22.653], [8.141, 7.197, 15.153], [4.914, 0.667, 15.464], [1.976, 8.696, 16.655], [2.056, 6.786, 17.496], [5.978, 7.192, 15.308], [8.39, 5.923, 15.614], [7.354, 5.03, 15.239], [5.438, 1.083, 18.841], [2.188, 5.063, 15.352], [4.833, 6.93, 13.79], [6.385, 2.572, 14.698], [8.574, 2.821, 17.694], [4.768, 9.803, 15.543], [4.981, 6.885, 19.475], [9.028, 3.628, 18.698], [9.411, 5.592, 16.424], [1.713, 2.123, 20.073], [10.2, 2.855, 13.77], [0.933, 2.285, 17.463], [1.256, 4.293, 17.783], [6.879, 0.516, 14.649], [1.985, 1.797, 15.732], [4.168, 2.445, 14.964], [1.631, 7.614, 14.897], [10.014, 8.265, 14.835], [4.378, 3.464, 16.681], [8.351, 8.693, 18.7], [5.269, 7.256, 18.147], [2.886, 8.89, 18.779], [0.461, 8.028, 19.338]]}, "run_times": ["melt and quench of 2 cells with the learned potential PET-MAD, 64 runs (174 atoms): 3,039 to 5,379 s each on 4 vCPUs (AMD EPYC).", "r²SCAN relaxation, 127 runs (174 atoms): 98 to 826 s each on 16 vCPUs (AMD EPYC, Intel Xeon).", "HSE06 single point, 4 runs (174 atoms): 584 to 919 s each on 16 vCPUs (AMD EPYC, Intel Xeon)."]}